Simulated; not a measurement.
{"formula": "FeNi14Ir", "space_group": "Amm2", "property": "magnetic ground state among collinear orders", "method": {"name": "r²SCAN", "program": "dft", "known_error": "On metals of V to Ni other than oxides and halides in our tests, it told rightly whether a magnet has a net moment or is an antiferromagnet in 82 of 96, made strong magnets' net moments 14% too large on average, and gave moments to 13 of 22 that have no magnetic order. Its competing phases and elements may have used any of our builds. Put on one zero, their energies agreed within 0.13 meV per atom in nine of ten, but about one magnetic run in fifty ended in another state."}, "notes": ["The moments are spins alone, and a site's is that within a sphere whose radius is about 0.4 of its atom's shortest bond.", "A label such as Ni1 counts that element's sites, in the structure's order.", "The values with spin–orbit coupling rest on a further run, with no atom moved and the spins started along c. All the others leave it out.", "Moments that are too large can reverse the polarisation's sign, as they do in iron.", "r²SCAN puts the magnetic metals Cr, Fe and Co too low in energy beside many of their compounds, so one that has been made can seem unstable, most of all where that element is among its competing phases.", "In our tests r²SCAN made most magnetic metals' net moments too large, a few by over half. A weak moment can be several times too large, and even a large one may not be real."], "caution": "Some of these results are doubtful; see the notes after them.", "values": {"magnetic_order": "ferromagnetic", "kind_of_order_is_decided_in_this_method": true, "net_moment_μB_per_formula_unit": 13.91, "magnetisation_T": 0.93, "site_moments_μB": {"Fe": 3.12, "Ni1": 0.72, "Ni2": 0.82, "Ni3": 0.87, "Ni4": 0.79, "Ni5": 0.76, "Ni6": 0.83, "Ni7": 0.8, "Ir": 0.62}, "spin_polarisation_at_fermi_level_percent": -70, "with_spin_orbit": {"sizes_of_spin_moments_μB": {"Fe": 3.12, "Ni": {"from": 0.73, "to": 0.88}, "Ir": 0.63}, "net_spin_moment_μB_per_formula_unit": 14.14}, "without_it_on_the_same_k_points": {"sizes_of_spin_moments_μB": {"Fe": 3.13, "Ni": {"from": 0.73, "to": 0.88}, "Ir": 0.66}, "net_spin_moment_μB_per_formula_unit": 14.25}, "list_of_orders": [{"order": "parallel spins", "energy_meV_per_magnetic_atom": 0}, {"order": "spins opposed in none of the Fe–Fe pairs at 4.99 Å and half at 8.13 Å", "energy_meV_per_magnetic_atom": 14.8}, {"order": "spins opposed in none of the Fe–Fe pairs at 4.99 Å and all at 8.13 Å", "energy_meV_per_magnetic_atom": 30}, {"order": "parallel spins on Fe with Ni1, Ni2, Ni3, Ni4, Ni5, Ni6 and Ni7 opposed", "energy_meV_per_magnetic_atom": 56}]}, "structure": {"cell": {"a": 8.131, "b": 4.985, "c": 8.637}, "sites": [["Fe", "2a", 0, 0, 0], ["Ni", "2b", 0.5, 0, 0.168], ["Ni", "2b", 0.5, 0, 0.6674], ["Ni", "4c", 0.2516, 0, 0.8356], ["Ni", "4c", 0.2535, 0, 0.3336], ["Ni", "4d", 0, 0.2491, 0.2493], ["Ni", "4e", 0.5, 0.2507, 0.9167], ["Ni", "8f", 0.2541, 0.247, 0.085], ["Ir", "2a", 0, 0, 0.4992]], "relaxed_in": "r²SCAN", "starting_structure": "a calculated one from the Alexandria database"}, "ground_state": {"method": "r²SCAN", "program": "dft", "energy_above_hull_meV_per_atom": 33}, "notes_on_the_results": {"notes": ["By their coarse meshes of k-points, the list's energies can be several meV off.", "The polarisation is averaged over about 0.1 eV, and is negative since it favours the minority spin.", "This is the lowest state found from nine collinear starts. The list's distances and energies, per Fe or Ni atom, are from rougher runs with fewer k-points, on the structure relaxed from parallel spins. With the two compared states relaxed and with the full k-points, the best other state of short period (spins opposed in none of the pairs at 4.99 Å and all at 8.13 Å) lies 28 meV per Fe or Ni atom higher. An order that turns over less often, as with two layers up and two down, or unevenly, as with one spin in four, lies closer to parallel spins, at +14.3 meV per Fe or Ni atom with the full k-points, but isn't counted as the best other state. The list leaves out further states, from +60 up."]}}